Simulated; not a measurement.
{"material": "amorphous SiO₂/largely crystalline HfO₂ with an oxide layer of 75% Nb and 25% La", "family": "dipole layers between amorphous silica and largely crystalline hafnia", "design": {"dopant": "Nb", "codopant": "La", "share": 25}, "added_cations_1e14_per_cm2": {"La": 1.81, "Nb": 5.44}, "method": "Learned potentials made this structure. NEP89 quenched the two films, and PET-MAD relaxed them, and then, with every mass set to 25 u, melted the middle of the stack at 5000 K, held it at 3200 K for 4.5 ps, cooled it to 1400 K in 9 ps and then to 100 K, and relaxed it. r²SCAN at 500 eV (PAW, Γ point, dipole correction) then relaxed it for up to 12 steps, towards 0.12 eV/Å. Atoms tagged 0 stayed where the potentials put them, and those tagged 2 moved as one body. The undoped stacks' and crystalline oxides' values were calculated beforehand in the DFT code, with the same PAW files. A threshold shift is the vacuum step of a blank, which is the same stack with a layer of HfO₂, less this stack's.", "check_against_measurements": "This method missed its check: for six elements, differences between mean shifts were 0.32 V off, where 0.25 was allowed and predicting no change gives 0.44. That supports a large change's direction, and not its size. The other quantities are unchecked. No measured shift was compared for Nb.", "limits": "There is no silicon channel, gate metal or fixed charge, and the layer was put at the interface by hand. The potentials have no explicit long-range electrostatics. PET-MAD's energies favour large dipoles more than r²SCAN's do, so it probably exaggerates differences between layers. The slab's free faces can set its gap. The melt's height is fixed by an assumed volume for each oxide, which the added thickness mostly repeats.", "note": "This is one small glass. Its step scatters from glass to glass by 0.6 to 1.2 V, depending on the layer, so only the mean of many is a prediction. A state's shares are as the DFT code divides it among the atoms, and another division would give other shares.", "zero_of_the_shifts": "The blank only adds HfO₂ to HfO₂, which should shift nothing, yet its vacuum step lies 0.26 ± 0.05 V from that of the stack with no layer, for an unknown cause. So the zero of these shifts is unsure by about that much, and those from the blank were mostly more negative than the measured ones. This layer's mean shift is negative from the blank and positive from the stack with no layer, so the calculation doesn't show which way it moves a threshold.", "threshold_shift_of_all_cells_V": {"mean": -0.256, "standard_error": 0.071, "cells": 127, "mean_from_the_stack_with_no_layer": 0.009}, "r2SCAN": {"vacuum_step_hafnia_less_silica_eV": -0.657, "slab_gap_eV": 2.446, "highest_filled_state_shares": {"Si": 0.07, "O": 0.93, "Hf": 0.0, "La": 0.0, "Nb": 0.0}, "lowest_empty_state_shares": {"Si": 0.01, "O": 0.32, "Hf": 0.03, "La": 0.0, "Nb": 0.64}, "threshold_shift_V": -1.255, "largest_force_left_eV_per_angstrom": 0.09, "dopants": {"La": {"effective_coordination_number": 4.78, "oxygen_bond_angstrom": 2.394, "share_of_its_oxygens_on_Si": 0.67, "share_of_its_oxygens_on_Hf": 0.25}, "Nb": {"effective_coordination_number": 4.58, "oxygen_bond_angstrom": 1.914, "share_of_its_oxygens_on_Si": 0.27, "share_of_its_oxygens_on_Hf": 0.54}}, "Si_O_Si_bridges": 42, "oxygens_on_one_Si": 12, "O_O_bonds": 0}, "structure_from_the_learned_potentials": {"cell_angstrom": [10.5, 10.5, 30.0], "elements": "Si Si O O O O Si Si O Si Si Si O O Si O O O O O Si Si Si O Si Si O O Si Si O Si O O O O O Si Si O O O O O O O O O O O Si O Si O O O Si O O O Si O O O O O O O O Si Si O O O O O O O O Hf Hf O Hf Hf O O Hf O O Hf Hf O O O Hf O O O O O O O Hf O O Hf Hf Hf Hf O O Hf Hf O O O Hf Hf O O O O O O Hf O O Hf Hf O O O O Hf O O Hf O O O Hf O Hf O O O La O O O O O La O O O Nb O Nb O O Nb Nb O O O O Nb Nb O", "tags": "01010001011101111101010101100000111011110001101110110101101000011001101012222211222222211221121212121111111222211221222111212212121221111122111111111111111111111111111111", "positions_angstrom": [[0.085, 1.847, 6.392], [1.114, 8.248, 9.458], [5.733, 1.923, 9.054], [0.308, 1.369, 11.521], [9.48, 2.924, 5.76], [9.494, 8.159, 6.332], [8.336, 3.964, 6.387], [2.644, 9.438, 11.941], [6.788, 7.422, 6.102], [1.067, 2.126, 16.364], [6.88, 2.0, 10.226], [0.246, 9.582, 16.196], [6.843, 3.628, 5.813], [3.385, 5.458, 11.326], [4.242, 6.872, 11.25], [0.782, 0.564, 15.804], [5.617, 6.411, 11.899], [10.128, 8.078, 12.6], [8.656, 5.58, 6.283], [7.533, 7.836, 12.874], [0.212, 9.227, 6.683], [0.18, 2.886, 11.388], [4.4, 2.756, 8.659], [9.628, 3.757, 12.399], [8.275, 7.118, 6.764], [8.782, 7.427, 9.847], [1.583, 9.116, 10.731], [4.267, 8.167, 5.32], [3.259, 9.254, 6.071], [3.869, 7.798, 8.439], [1.657, 8.867, 5.959], [5.261, 3.991, 6.074], [7.573, 2.587, 13.571], [8.129, 6.283, 10.816], [6.211, 5.701, 16.576], [4.216, 2.88, 5.449], [3.402, 7.961, 12.077], [4.627, 1.197, 12.077], [7.181, 6.442, 12.156], [3.462, 3.376, 9.781], [1.594, 2.156, 5.843], [10.28, 0.24, 6.196], [2.362, 7.375, 8.867], [4.664, 7.603, 9.842], [2.266, 9.854, 13.426], [8.092, 7.309, 8.384], [8.287, 1.619, 9.534], [3.672, 0.118, 11.368], [7.222, 3.375, 11.064], [3.715, 9.208, 7.641], [8.002, 3.703, 12.477], [8.518, 8.83, 10.632], [5.203, 6.975, 6.0], [7.511, 5.131, 13.031], [8.313, 3.641, 7.968], [8.378, 10.241, 12.923], [8.747, 8.796, 12.284], [0.012, 2.103, 7.993], [10.419, 7.168, 9.839], [4.516, 6.73, 7.439], [3.172, 1.799, 6.12], [5.078, 5.465, 5.374], [3.427, 1.845, 7.731], [1.577, 3.797, 11.699], [10.106, 3.574, 9.987], [3.462, 0.288, 5.563], [4.916, 3.97, 7.686], [4.045, 2.736, 12.137], [6.158, 1.098, 11.416], [9.313, 2.744, 8.862], [3.147, 3.832, 11.281], [0.502, 9.185, 8.301], [0.423, 9.587, 20.924], [4.35, 4.313, 22.867], [1.873, 2.557, 24.625], [4.682, 6.062, 24.678], [9.932, 2.555, 24.679], [1.874, 6.06, 24.625], [0.098, 7.936, 19.137], [9.597, 6.155, 19.387], [3.24, 9.559, 23.152], [7.122, 9.561, 24.623], [5.827, 7.808, 24.253], [0.576, 4.304, 24.254], [4.35, 0.81, 22.868], [1.822, 7.81, 22.666], [0.575, 7.806, 24.253], [9.061, 6.201, 17.255], [0.175, 0.709, 19.15], [0.578, 0.805, 24.254], [8.49, 9.558, 23.151], [2.85, 4.223, 18.991], [4.544, 9.472, 17.218], [9.602, 0.807, 22.867], [3.982, 2.508, 18.391], [7.072, 7.806, 22.666], [5.311, 1.013, 19.0], [1.873, 9.558, 24.625], [2.874, 0.746, 18.943], [7.124, 6.061, 24.626], [7.845, 3.922, 18.813], [2.975, 9.623, 21.009], [6.697, 4.203, 20.573], [5.363, 4.302, 18.846], [5.653, 6.038, 20.734], [1.624, 7.858, 20.596], [1.561, 4.243, 20.569], [3.239, 6.062, 23.152], [5.825, 0.808, 24.254], [4.682, 9.558, 24.678], [7.12, 2.558, 24.623], [4.207, 9.675, 19.207], [5.221, 7.598, 16.693], [9.933, 6.056, 24.676], [1.822, 4.309, 22.668], [5.5, 7.56, 18.768], [8.489, 2.556, 23.152], [8.49, 6.056, 23.151], [4.68, 2.562, 24.68], [8.284, 9.395, 21.003], [2.882, 2.545, 21.016], [0.4, 2.538, 20.779], [9.6, 4.304, 22.868], [8.209, 2.624, 20.999], [3.24, 2.561, 23.151], [7.072, 0.808, 22.667], [10.415, 4.384, 19.198], [5.825, 4.31, 24.255], [9.514, 2.483, 19.301], [7.07, 4.31, 22.669], [8.205, 6.115, 20.829], [1.822, 0.811, 22.667], [9.601, 7.807, 22.864], [6.775, 7.769, 20.463], [5.736, 9.528, 20.581], [2.97, 6.004, 20.995], [6.679, 0.948, 20.54], [1.617, 8.723, 16.384], [4.351, 7.81, 22.865], [9.932, 9.556, 24.678], [1.692, 0.882, 20.595], [0.52, 6.119, 20.824], [4.094, 5.978, 19.307], [5.661, 2.618, 20.914], [0.996, 5.714, 16.768], [7.225, 0.469, 15.48], [0.538, 6.066, 12.625], [10.442, 2.615, 17.407], [3.0, 7.848, 19.155], [5.341, 2.787, 16.817], [3.904, 7.947, 15.243], [9.664, 9.643, 17.443], [3.388, 10.34, 15.342], [2.072, 6.202, 14.317], [8.284, 3.797, 16.18], [2.65, 2.105, 16.739], [9.559, 9.686, 19.555], [0.733, 3.238, 15.196], [2.302, 6.866, 15.973], [3.689, 6.223, 17.147], [9.767, 8.564, 15.366], [10.062, 4.564, 16.002], [7.085, 0.791, 13.811], [7.036, 8.181, 15.996], [8.124, 8.126, 18.796], [9.812, 5.533, 14.547], [5.066, 0.729, 13.604], [6.66, 4.057, 17.181], [8.61, 7.973, 16.823], [8.218, 0.752, 19.203]]}, "structure_after_r2SCAN": {"cell_angstrom": [10.5, 10.5, 30.0], "elements": "Si Si O O O O Si Si O Si Si Si O O Si O O O O O Si Si Si O Si Si O O Si Si O Si O O O O O Si Si O O O O O O O O O O O Si O Si O O O Si O O O Si O O O O O O O O Si Si O O O O O O O O Hf Hf O Hf Hf O O Hf O O Hf Hf O O O Hf O O O O O O O Hf O O Hf Hf Hf Hf O O Hf Hf O O O Hf Hf O O O O O O Hf O O Hf Hf O O O O Hf O O Hf O O O Hf O Hf O O O La O O O O O La O O O Nb O Nb O O Nb Nb O O O O Nb Nb O", "tags": "01010001011101111101010101100000111011110001101110110101101000011001101012222211222222211221121212121111111222211221222111212212121221111122111111111111111111111111111111", "positions_angstrom": [[0.085, 1.847, 6.392], [1.123, 8.266, 9.458], [5.733, 1.923, 9.054], [0.335, 1.52, 11.642], [9.48, 2.924, 5.76], [9.494, 8.159, 6.332], [8.336, 3.964, 6.387], [2.616, 9.455, 11.923], [6.788, 7.422, 6.102], [0.957, 2.318, 16.416], [6.891, 2.01, 10.217], [0.14, 9.766, 16.247], [6.843, 3.628, 5.813], [3.685, 5.4, 11.379], [4.282, 6.933, 11.291], [0.666, 0.753, 15.849], [5.67, 6.863, 12.061], [10.352, 8.251, 12.57], [8.656, 5.58, 6.283], [7.847, 7.792, 12.992], [0.212, 9.227, 6.683], [0.209, 3.023, 11.397], [4.4, 2.756, 8.659], [9.631, 3.946, 12.342], [8.275, 7.118, 6.764], [8.786, 7.446, 9.856], [1.608, 9.236, 10.647], [4.267, 8.167, 5.32], [3.259, 9.254, 6.071], [3.869, 7.798, 8.439], [1.657, 8.867, 5.959], [5.261, 3.991, 6.074], [7.66, 2.632, 13.518], [8.08, 6.326, 10.815], [6.118, 5.916, 16.75], [4.216, 2.88, 5.449], [3.209, 7.888, 12.026], [4.681, 1.156, 12.112], [7.221, 6.544, 12.208], [3.475, 3.365, 9.795], [1.594, 2.156, 5.843], [10.28, 0.24, 6.196], [2.362, 7.375, 8.867], [4.66, 7.621, 9.848], [2.267, 9.922, 13.399], [8.092, 7.309, 8.384], [8.299, 1.61, 9.531], [3.774, 0.036, 11.397], [7.236, 3.406, 11.013], [3.715, 9.208, 7.641], [8.004, 3.772, 12.426], [8.569, 8.844, 10.666], [5.203, 6.975, 6.0], [7.376, 5.145, 12.982], [8.313, 3.641, 7.968], [8.42, 10.274, 12.921], [8.905, 8.858, 12.305], [0.012, 2.103, 7.993], [10.426, 7.187, 9.851], [4.516, 6.73, 7.439], [3.172, 1.799, 6.12], [5.078, 5.465, 5.374], [3.427, 1.845, 7.731], [1.627, 3.943, 11.66], [10.117, 3.598, 9.958], [3.462, 0.288, 5.563], [4.916, 3.97, 7.686], [4.032, 2.676, 12.157], [6.194, 1.117, 11.42], [9.313, 2.744, 8.862], [3.218, 3.836, 11.303], [0.502, 9.185, 8.301], [0.358, 9.796, 21.017], [4.302, 4.514, 22.948], [1.825, 2.758, 24.706], [4.634, 6.263, 24.76], [9.884, 2.756, 24.761], [1.825, 6.261, 24.707], [0.053, 8.147, 19.221], [9.544, 6.378, 19.471], [3.191, 9.76, 23.233], [7.074, 9.762, 24.705], [5.779, 8.009, 24.335], [0.528, 4.505, 24.336], [4.302, 1.011, 22.949], [1.774, 8.011, 22.747], [0.527, 8.007, 24.334], [8.978, 6.389, 17.321], [0.108, 0.907, 19.214], [0.53, 1.006, 24.336], [8.442, 9.759, 23.233], [2.746, 4.436, 19.06], [4.449, 9.7, 17.285], [9.554, 1.008, 22.948], [3.863, 2.703, 18.487], [7.024, 8.007, 22.748], [5.228, 1.239, 19.122], [1.825, 9.758, 24.706], [2.788, 0.925, 19.017], [7.076, 6.262, 24.707], [7.732, 4.05, 18.883], [2.921, 9.824, 21.086], [6.625, 4.388, 20.67], [5.262, 4.467, 18.972], [5.593, 6.243, 20.817], [1.563, 8.07, 20.677], [1.48, 4.447, 20.649], [3.191, 6.262, 23.233], [5.777, 1.009, 24.335], [4.633, 9.759, 24.76], [7.072, 2.758, 24.705], [4.152, 9.883, 19.294], [5.124, 7.818, 16.798], [9.885, 6.257, 24.758], [1.774, 4.51, 22.75], [5.413, 7.804, 18.87], [8.441, 2.756, 23.234], [8.442, 6.257, 23.233], [4.631, 2.763, 24.761], [8.233, 9.583, 21.083], [2.83, 2.743, 21.066], [0.341, 2.732, 20.848], [9.552, 4.505, 22.949], [8.158, 2.825, 21.078], [3.191, 2.762, 23.233], [7.024, 1.009, 22.749], [10.324, 4.584, 19.284], [5.776, 4.511, 24.336], [9.44, 2.675, 19.381], [7.022, 4.511, 22.75], [8.147, 6.316, 20.897], [1.774, 1.012, 22.748], [9.552, 8.008, 22.946], [6.714, 7.968, 20.546], [5.685, 9.733, 20.67], [2.907, 6.206, 21.078], [6.616, 1.148, 20.638], [1.51, 8.896, 16.402], [4.303, 8.011, 22.946], [9.884, 9.757, 24.76], [1.625, 1.079, 20.674], [0.453, 6.326, 20.906], [4.031, 6.173, 19.407], [5.617, 2.813, 21.078], [0.892, 5.915, 16.847], [7.429, 0.62, 15.504], [0.585, 6.164, 12.735], [10.322, 2.82, 17.45], [2.922, 8.049, 19.23], [5.213, 2.999, 16.91], [3.823, 8.13, 15.329], [9.595, 9.801, 17.514], [3.277, 10.473, 15.366], [2.074, 6.288, 14.439], [8.159, 4.012, 16.239], [2.524, 2.286, 16.83], [9.496, 9.884, 19.633], [0.643, 3.434, 15.248], [2.222, 7.021, 16.076], [3.6, 6.425, 17.257], [9.644, 8.761, 15.419], [9.939, 4.741, 16.078], [7.171, 0.849, 13.836], [6.922, 8.401, 16.075], [8.065, 8.306, 18.868], [9.719, 5.684, 14.594], [5.139, 0.739, 13.647], [6.548, 4.244, 17.283], [8.506, 8.154, 16.885], [8.152, 0.933, 19.291]]}, "run_times": ["melt and quench of 2 cells with the learned potential PET-MAD, 64 runs (170 atoms): 2,543 to 5,488 s each on 4 vCPUs (AMD EPYC, Intel Xeon).", "r²SCAN relaxation, 128 runs (170 atoms): 110 to 845 s each on 16 vCPUs (AMD EPYC, Intel Xeon).", "HSE06 single point, 4 runs (170 atoms): 463 to 545 s each on 16 vCPUs (AMD EPYC)."]}